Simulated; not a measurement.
{"title": "A matched pair for the selective deposition of Mo: MoCl₅, with SiMe₃(NMe₂) as the inhibitor, on Rh(111) and on SiO₂", "precursor": "MoCl₅ [molybdenum pentachloride]", "inhibitor": "SiMe₃(NMe₂) [(dimethylamino)trimethylsilane]", "co-reactant": "H₂ [hydrogen]", "series": ["Selective deposition: MoCl₅ [molybdenum pentachloride], after SiMe₃(NMe₂) [(dimethylamino)trimethylsilane], on two surfaces. The first is each member in turn, and the second is amorphous SiO₂ with 4.1 OH per nm²"], "method": "Plane-wave PAW DFT, on periodic slabs. Learned potentials quenched any glass and proposed the poses and paths, and r²SCAN+rVV10 refined the lowest, so it gives the structures, bond lengths and charges. The other functionals' energies are single points on those structures, with hybrids only where the slab has a gap. A lower pose or path may exist, and only a few sorts of first reaction were searched. On a layer those were up to three sorts at what is left of the surface, and one attack on the inhibitor.", "known_errors": "Such calculations failed our test of whether they predict a measured selectivity. A kinetic rule, which we fixed beforehand, turned their energies into a call of growth on one surface, on the other, or with no selectivity. It was right for 22 of 50 published cases (44%), where always saying “no selectivity” is right for 25. Of the 25 selective cases it got 6 and had 3 backwards, and it called 9 of the other 25 selective. Where all the functionals agreed it was right for 19 of 38. On 24 further cases it got 11, as does that same guess. This tests the slabs, the energies and that rule together, and says nothing of any one energy's accuracy. The simpler comparisons of rates that are given here weren't tested themselves, and neither they nor the methods' agreement should be read as a forecast of whether or where a film grows. Each surface is one small, ideal patch, which is taken to stay as it is. A rate is that of the most reactive site that was found, however scarce, so a face with few such sites can seem as reactive as one with many. Steps, grain boundaries, dirt, later reactions, the precursor's decomposition in the gas and the growth of nuclei are left out, so a ratio of first steps' rates isn't a film's selectivity. This method's transition states missed our check against measurements: r²SCAN+rVV10 put 18 of 19, mostly of small molecules on silicon and metals, lower against the gas than experiments do, and was off by 0.38 eV on average (76% of their mean size, or 3.7 decades in a rate at 250 °C), and rev-vdW-DF2 by 0.30 eV (59%). A second check judged r²SCAN+rVV10's mean errors by pass marks that we fixed beforehand. Its measurements are mostly of small molecules, and its desorptions mostly of weakly bound ones, near 200 K. The 55 free-energy barriers to desorption from metals were 22% off, mostly too high, which passes, but is no better than guessing one value for all (rev-vdW-DF2 was 30% off, mostly too low, and misses). Without Au and Ag r²SCAN+rVV10's error is 32%, which would miss. The 31 on bare oxides and graphite were 18% off, which passes (rev-vdW-DF2 was 29% off, and misses). The 20 prefactors of desorption were 1.5 decades off, mostly too high, which only just passes, but is no better than guessing one value for all. The 16 free-energy barriers to a first reaction on metals were 26% off, mostly too low, which misses (rev-vdW-DF2 was 26% off, mostly too low, and misses). The 14 free-energy barriers to a layer's decomposition on metals were 51% off, mostly too high, which misses, and is no better than guessing one value for all (rev-vdW-DF2 was 50% off, and misses). The worst was four times too high, in a perfect layer that left its fragments no free site, and 3 more layers gave no value. The 10 chances that a precursor reacts at a collision were 4.2 decades off, too high in 8, which misses, and is no better than guessing one value for all (rev-vdW-DF2 was 4.0 decades off, too high in 8, and misses). About half of those references are our estimates from the dose that saturates a face, whereas the calculation is for its best site. The 12 chances that H₂ or CH₄ reacts at a collision with a metal were 1.6 decades off, too high in 12, which passes (rev-vdW-DF2 was 1.0 decades off, too high in 10, and passes). The 43 full layers' densities were 27% off, which misses. On metals the outcome was right for 42 of 43 molecules that react on heating, and 18 of 27 that leave whole, which misses. Another 5 of its slowest cases hadn't ended. No rate was checked for a precursor of Mo, Ru or Hf, on a native oxide, or for any precursor on a layer. The SiO₂ slab isn't in its lowest form. The values here count from the slab as it was prepared, unless they say otherwise.", "definitions": "Energies are electronic ones, in eV, with no zero-point term. A binding energy, a top and a reaction energy count from the surface and the molecule apart, and are negative where they lie lower. A reaction's top is its highest saddle, or what stands in for one, and its products may lie higher still. Its barrier is that top above the whole molecule's bound state, as it's given. No barrier was searched between that state and the gas or a path's start, so the desorption barrier is taken as the binding's size. A reaction's values are those of the site where its path was followed, and its product may lie lower at another. A table of the fastest reaction's rates takes each method's own fastest at each temperature. But on a layer each reaction's way in from the gas was followed too, and gives the top where it's the harder step. A layer's loss counts from the intact layer, with any co-reactant apart. It's that of one of the better-held molecules, so a weaker one may go sooner, and the last ones later. A method that has no value for it is given r²SCAN+rVV10's in the fates. Those and the uptakes are a freshly dosed layer's, before any co-reactant. A star marks what is bound to the surface, and ·H a molecule or ligand that has taken up a hydrogen.", "rates": {"about": "Rates are by transition-state theory, from each named method's energies on r²SCAN+rVV10's structures, with a value for each temperature. The spread is the range of the methods' logarithms. rev-vdW-DF2 and optB88-vdW are close kin, so their agreement shows little. Gases are ideal, with their translation, rigid rotation, symmetry number and spin. Calculated vibrations are r²SCAN+rVV10's harmonic ones, of the whole molecule and of the surface's light atoms that it engages. A small imaginary one counts as real, and any under 50 cm⁻¹ is raised to that. Vibrations from the clean face are r²SCAN+rVV10's harmonic ones for the same sort of state without the inhibitor, so they leave out any entropy that crowding takes. Estimated vibrations come from a rule of ours, which turns a gas's rigid motions into soft vibrations and is fitted to calculated ones, so their prefactors are only typical ones. On 919 calculated states, most of them outside that fit, it misses the free energy's thermal part by 12% on average (about 13-fold in a rate at 280 °C), and by far more with bulky ligands, so it's shifted to match a like calculated state where there is one. Every site is taken to cover 0.2 nm², to match the calculated one, to ignore its neighbours and to trap each molecule that strikes it while it's empty. Desorption follows from that by detailed balance. “At once” marks a constant over kT/h, about 10¹³ s⁻¹, where this theory fails and no spread is given. A reaction's rate is how fast an unreacted site is converted for good, if that were its only reaction. A product can fall back until its by-product leaves, or until a further step uses it up, which is assumed to take a second. Only the time that a site spends unreacted is counted, so a rate can exceed that step's. A layer's group that leaves as a molecule counts as lost only once it's in the gas. An H atom that splits off an arriving molecule on a metal is assumed not to return. The rate includes the wait for a molecule, so it can't exceed the collisions, and methods that all reach that limit may still differ on the barrier. Tunnelling, other conformers and a weakly bound molecule's free gliding are left out, so the spread isn't the whole error. These are single steps on an ideal face, and not rates of growth.", "celsius": [250, 400, 550], "pressures_Pa": {"precursor": 10, "inhibitor": 100, "co-reactant": 100}}, "surfaces": {"Rh(111)": {"is": "bare Rh(111)", "note": "In r²SCAN+rVV10 this slab is slightly lower with weak magnetic moments, which are probably an artefact of the functional.", "work_function_eV": {"r²SCAN+rVV10": 5.22}}, "SiO₂": {"is": "amorphous SiO₂ with 4.1 OH per nm²", "note": "This is one patch of 1.5 nm² of one glass, whose sites differ from each other and from other patches'. It has strained small rings, and hollows about 5 Å deep.", "slab's_band_edges_from_the_vacuum_eV": {"r²SCAN+rVV10": {"highest_filled": -8.15, "lowest_empty": -1.93}, "HSE06-D3(BJ)": {"highest_filled": -9.09, "lowest_empty": -1.75}}}}, "precursor_on_the_clean_surfaces": {"Rh(111)": {"cell": "0.99 nm², 64 atoms before the gas, 3×3 k-points and 510 eV", "whole_molecule": {"held_by": "3 bonds between its Mo and the face's Rh and 6 bonds between its Cl and the face's Rh", "shortest_distances_Å": {"its Mo to the face's Rh": 2.43, "its Cl to the face's Rh": 2.36}, "its_most_stretched_bond": "Mo–Cl, by 16%", "bader_charge_of_the_bound_molecule_e": -0.73, "binding_energy_eV": {"r²SCAN+rVV10": -5.09, "rev-vdW-DF2": -4.32, "optB88-vdW": -4.23, "spread": "0.86 eV (17%)"}, "vibrations": "calculated", "desorption": {"log10_prefactor_per_second_at_400_C": 18.0, "log10_rate_constant_per_second": {"r²SCAN+rVV10": [-29.8, -19.1, -12.4], "rev-vdW-DF2": [-22.4, -13.4, -7.7], "optB88-vdW": [-21.5, -12.7, -7.1], "spread": [8.3, 6.4, 5.3]}}}, "fastest_reaction_by_r²SCAN+rVV10_at_400_C": {"equation": "MoCl₅ → MoCl₄* + Cl*", "doubts": ["Some of these results are doubtful; see the notes after them."], "sort": "scission of its Mo–Cl bond", "lengths_at_its_top_Å": {"Mo–Cl, parting": 3.23}, "bader_charge_of_the_gas's_atoms_at_its_end_e": -0.96, "barrier_eV": {"r²SCAN+rVV10": 0.16, "rev-vdW-DF2": 0.15, "optB88-vdW": 0.15, "spread": "0.01 eV (6%)"}, "top_eV": {"r²SCAN+rVV10": -4.93, "rev-vdW-DF2": -4.17, "optB88-vdW": -4.08, "spread": "0.85 eV (17%)"}, "reaction_energy_eV": {"r²SCAN+rVV10": -5.43, "rev-vdW-DF2": -4.59, "optB88-vdW": -4.5, "spread": "0.93 eV (17%)"}, "vibrations": "calculated", "log10_prefactor_per_second_at_400_C": 12.8, "notes_on_the_results": {"doubts": ["By r²SCAN+rVV10 at 400 °C its product mostly falls back, so its rate rests on the assumed further step, and would be higher if that is quicker, as when its parts move apart on the metal or one of them desorbs.", "Its reaction energy is that of a lower form of the product, to which no way was calculated."]}}, "log10_rate_of_the_fastest_reaction_per_site_per_second": {"r²SCAN+rVV10": [3.2, 2.6, 2.1], "rev-vdW-DF2": [2.6, 2.0, 1.7], "optB88-vdW": [2.6, 2.0, 1.7], "spread": [0.6, 0.6, 0.4]}}, "SiO₂": {"cell": "1.45 nm², 101 atoms before the gas, 1×1 k-points and 540 eV", "whole_molecule": {"held_by": "1 bond between its Mo and the face's O and 1 hydrogen bond between its Cl and the face's H", "shortest_distances_Å": {"its Mo to the face's O": 2.28, "its Cl to the face's H": 2.11}, "bader_charge_of_the_bound_molecule_e": -0.04, "binding_energy_eV": {"r²SCAN+rVV10": -1.08, "rev-vdW-DF2": -0.9, "optB88-vdW": -1.18, "HSE06-D3(BJ)": -1.15, "spread": "0.28 eV (26%)"}, "vibrations": "calculated", "desorption": {"log10_prefactor_per_second_at_400_C": 17.6, "log10_rate_constant_per_second": {"r²SCAN+rVV10": [8.3, 10.4, 11.7], "rev-vdW-DF2": [10.0, 11.7, 12.8], "optB88-vdW": [7.4, 9.7, 11.1], "HSE06-D3(BJ)": [7.6, 9.9, 11.3], "spread": [2.6, 2.0, 1.7]}}}, "fastest_reaction_by_r²SCAN+rVV10_at_400_C": {"equation": "O–H* + MoCl₅ → O–MoCl₄* + HCl", "doubts": ["Some of these results are doubtful; see the notes after them."], "sort": "exchange of its Cl with the face's O–H", "lengths_at_its_top_Å": {"O–H, parting": 1.83, "H–Cl, forming": 1.31, "Mo–O, forming": 1.96}, "barrier_eV": {"r²SCAN+rVV10": 0.66, "rev-vdW-DF2": 0.6, "optB88-vdW": 0.56, "HSE06-D3(BJ)": 0.64, "spread": "0.10 eV (15%)"}, "top_eV": {"r²SCAN+rVV10": -0.41, "rev-vdW-DF2": -0.31, "optB88-vdW": -0.62, "HSE06-D3(BJ)": -0.51, "spread": "0.31 eV (76%)"}, "reaction_energy_with_the_by_product_in_the_gas_eV": {"r²SCAN+rVV10": -0.2, "rev-vdW-DF2": -0.15, "optB88-vdW": -0.4, "HSE06-D3(BJ)": -0.35, "spread": "0.25 eV (125%)"}, "the_same_with_the_product_settled_to_a_lower_form_which_the_rates_do_not_use_eV": {"r²SCAN+rVV10": -0.67, "rev-vdW-DF2": -0.5, "optB88-vdW": -0.65, "HSE06-D3(BJ)": -0.72, "spread": "0.22 eV (33%)"}, "desorption_barrier_of_the_by_product_eV": {"r²SCAN+rVV10": 0.34, "rev-vdW-DF2": 0.31, "optB88-vdW": 0.4, "HSE06-D3(BJ)": 0.37, "spread": "0.09 eV (26%)"}, "vibrations": "calculated", "log10_prefactor_per_second_at_400_C": 13.3, "notes_on_the_results": {"doubts": ["Another proposed path, which might be lower, came to nothing in DFT."]}}, "log10_rate_of_the_fastest_reaction_per_site_per_second": {"r²SCAN+rVV10": [3.1, 2.3, 1.8], "rev-vdW-DF2": [2.2, 1.6, 1.2], "optB88-vdW": [4.1, 3.7, 3.1], "HSE06-D3(BJ)": [3.8, 3.0, 2.4], "spread": [1.9, 2.1, 1.9]}, "other_reactions": [{"equation": "MoCl₅ → MoCl₄* + Cl*", "no_result": "DFT followed it, but its top, its product or its rate was unsound, so its values are left out. As calculated it wasn't clearly faster than those that are given, though it might be."}]}}, "inhibitor_on_the_clean_surfaces": {"Rh(111)": {"cell": "0.99 nm², 64 atoms before the gas, 3×3 k-points and 510 eV", "whole_molecule": {"held_by": "1 bond between its N and the face's Rh", "shortest_distances_Å": {"its N to the face's Rh": 2.26}, "its_most_stretched_bond": "Si–N, by 5%", "bader_charge_of_the_bound_molecule_e": 0.11, "binding_energy_eV": {"r²SCAN+rVV10": -1.53, "rev-vdW-DF2": -1.17, "optB88-vdW": -1.26, "spread": "0.36 eV (24%)"}, "vibrations": "calculated", "desorption": {"log10_prefactor_per_second_at_400_C": 18.5, "log10_rate_constant_per_second": {"r²SCAN+rVV10": [4.5, 7.7, 9.6], "rev-vdW-DF2": [8.0, 10.4, 11.8], "optB88-vdW": [7.1, 9.7, 11.3], "spread": [3.5, 2.7, 2.2]}}}, "fastest_reaction_by_r²SCAN+rVV10_at_400_C": {"equation": "SiMe₃(NMe₂) → C₅H₁₄NSi* + H*, by C–H scission", "doubts": ["Some of these results are doubtful; see the notes after them."], "sort": "scission of one of its C–H bonds", "lengths_at_its_top_Å": {"C–H, parting": 1.45}, "bader_charge_of_the_gas's_atoms_at_its_end_e": -0.28, "barrier_eV": {"r²SCAN+rVV10": 0.38, "rev-vdW-DF2": 0.41, "optB88-vdW": 0.52, "spread": "0.14 eV (37%)"}, "reaction_energy_eV": {"r²SCAN+rVV10": -1.95, "rev-vdW-DF2": -1.5, "optB88-vdW": -1.5, "spread": "0.45 eV (23%)"}, "vibrations": "calculated and estimated", "log10_prefactor_per_second_at_400_C": 12.5, "notes_on_the_results": {"doubts": ["By r²SCAN+rVV10 at 400 °C its H could return within a second, so its rate holds only if that H is carried off.", "Its reaction energy is that of a lower form of the product, to which no way was calculated."]}}, "log10_rate_of_the_fastest_reaction_per_site_per_second": {"r²SCAN+rVV10": [5.3, 5.3, 5.2], "rev-vdW-DF2": [5.3, 4.9, 4.0], "optB88-vdW": [5.3, 4.8, 3.9], "spread": [0.0, 0.5, 1.3]}, "other_reactions": [{"equation": "SiMe₃(NMe₂) → SiMe₃* + NMe₂*", "doubts": ["Some of these results are doubtful; see the notes after them."], "r²SCAN+rVV10": {"reaction_energy_eV": -1.86}, "notes_on_the_results": {"doubts": ["Its top is a constrained structure, and no saddle.", "At 400 °C its product mostly falls back.", "On its path the molecule comes near its periodic image, so the values include that contact."]}}]}, "SiO₂": {"cell": "1.45 nm², 101 atoms before the gas, 1×1 k-points and 540 eV", "whole_molecule": {"held_by": "1 hydrogen bond between its N and the face's H", "shortest_distances_Å": {"its N to the face's H": 1.61}, "its_most_stretched_bond": "Si–N, by 3%", "bader_charge_of_the_bound_molecule_e": 0.12, "binding_energy_eV": {"r²SCAN+rVV10": -1.08, "rev-vdW-DF2": -1.06, "optB88-vdW": -1.3, "HSE06-D3(BJ)": -1.18, "ωB97M-V": -1.06, "spread": "0.24 eV (22%)"}, "vibrations": "calculated", "desorption": {"log10_prefactor_per_second_at_400_C": 18.2, "log10_rate_constant_per_second": {"r²SCAN+rVV10": [8.8, 10.9, 12.2], "rev-vdW-DF2": [9.0, 11.1, 12.4], "optB88-vdW": [6.7, 9.3, 10.9], "HSE06-D3(BJ)": [7.9, 10.2, 11.7], "ωB97M-V": [9.1, 11.1, 12.4], "spread": [2.4, 1.8, 1.5]}}}, "fastest_reaction_by_r²SCAN+rVV10_at_400_C": {"equation": "O–H* + SiMe₃(NMe₂) → O–SiMe₃* + HNMe₂", "doubts": ["Some of these results are doubtful; see the notes after them."], "sort": "exchange of its NMe₂ with the face's O–H", "lengths_at_its_top_Å": {"O–H, parting": 2.16, "H–N, forming": 1.02, "Si–O, forming": 1.93}, "barrier_eV": {"r²SCAN+rVV10": 0.45, "rev-vdW-DF2": 0.48, "optB88-vdW": 0.43, "HSE06-D3(BJ)": 0.54, "ωB97M-V": 0.38, "spread": "0.16 eV (36%)"}, "reaction_energy_with_the_by_product_in_the_gas_eV": {"r²SCAN+rVV10": -0.99, "rev-vdW-DF2": -0.92, "optB88-vdW": -1.02, "HSE06-D3(BJ)": -1.01, "ωB97M-V": -1.0, "spread": "0.10 eV (10%)"}, "desorption_barrier_of_the_by_product_eV": {"r²SCAN+rVV10": 0.51, "rev-vdW-DF2": 0.47, "optB88-vdW": 0.66, "HSE06-D3(BJ)": 0.54, "ωB97M-V": 0.54, "spread": "0.19 eV (37%)"}, "vibrations": "calculated", "log10_prefactor_per_second_at_400_C": 12.1, "notes_on_the_results": {"doubts": ["An approximate top stands in for its transition state, so its rate is rough.", "Its top is a saddle that a separate search of ours found, and wasn't converged again here."]}}, "log10_rate_of_the_fastest_reaction_per_site_per_second": {"r²SCAN+rVV10": [3.3, 2.4, 1.7], "rev-vdW-DF2": [2.8, 2.0, 1.4], "optB88-vdW": [5.1, 4.1, 3.2], "HSE06-D3(BJ)": [3.3, 2.3, 1.7], "ωB97M-V": [3.7, 2.6, 2.0], "spread": [2.3, 2.1, 1.8]}}}, "inhibitor_layers": {"Rh(111)": {"form": "a layer of SiC₅H₁₄N from SiMe₃(NMe₂), held by C–Rh and N–Rh bonds (SiMe₃(NMe₂) → SiC₅H₁₄N* + ½ H₂)", "molecules_in_the_cell": 2, "molecules_per_nm2": 2.0, "height_Å": 5.4, "bonds_to_the_face": {"C–Rh": {"for_each_molecule": 1.0, "mean_Å": 2.08}, "N–Rh": {"for_each_molecule": 1.0, "mean_Å": 2.22}}, "share_of_the_face_hidden_from_above": 0.81, "widest_opening_from_above_Å": 3.1, "widest_opening_with_one_missing_Å": 4.9, "energy_of_adding_the_first_eV": {"r²SCAN+rVV10": -1.28, "rev-vdW-DF2": -0.99, "optB88-vdW": -1.05, "spread": "0.29 eV (23%)"}, "loss_by_heat": {"equation": "C₅H₁₄NSi* → CH₂* + C₄H₁₂NSi*", "doubts": ["Only the scission of one of each molecule's Si–C bonds was searched. Its other bonds may part far sooner.", "Some of these results are doubtful; see the notes after them."], "top_eV": {"r²SCAN+rVV10": 0.26, "rev-vdW-DF2": 0.22, "optB88-vdW": 0.3, "spread": "0.08 eV (31%)"}, "reaction_energy_eV": {"r²SCAN+rVV10": -0.42, "rev-vdW-DF2": -0.39, "optB88-vdW": -0.25, "spread": "0.17 eV (40%)"}, "vibrations": "calculated and estimated", "log10_rate_of_crossing_its_top_per_molecule_per_second": {"r²SCAN+rVV10": [10.6, 11.1, 11.5], "rev-vdW-DF2": [11.0, 11.5, 11.7], "optB88-vdW": [10.3, 10.9, 11.3], "spread": [0.7, 0.6, 0.4]}, "notes_on_the_results": {"doubts": ["By r²SCAN+rVV10 at 400 °C its product mostly falls back, so its rate of crossing is an upper limit on its decomposing by this path.", "In C₅H₁₄NSi* → CH₂* + C₄H₁₂NSi* nothing was followed to the gas. Its products lie where the path ended, which may be far above their lowest places. So the molecule may decompose nearly as fast as it crosses that top."]}}}, "SiO₂": {"form": "a layer of SiC₃H₉ from SiMe₃(NMe₂), held by Si–O bonds, in place of some of the face's H (SiMe₃(NMe₂) + H* → SiC₃H₉* + C₂H₇N)", "molecules_in_the_cell": 4, "molecules_per_nm2": 2.8, "height_Å": 3.1, "bonds_to_the_face": {"Si–O": {"for_each_molecule": 1.0, "mean_Å": 1.67}}, "share_of_the_face_hidden_from_above": 0.79, "widest_opening_from_above_Å": 3.2, "widest_opening_with_one_missing_Å": 5.1, "face's_protons_left_in_the_cell": {"O–H": 2}, "energy_of_adding_the_first_eV": {"r²SCAN+rVV10": -1.06, "rev-vdW-DF2": -0.97, "optB88-vdW": -1.11, "HSE06-D3(BJ)": -1.12, "ωB97M-V": -1.06, "spread": "0.15 eV (14%)"}, "loss_by_heat": {"equation": "C₃H₉OSi* + H* → C₃H₁₀OSi", "doubts": ["Some of these results are doubtful; see the notes after them."], "top_eV": {"r²SCAN+rVV10": 1.49, "rev-vdW-DF2": 1.39, "optB88-vdW": 1.46, "HSE06-D3(BJ)": 1.59, "ωB97M-V": 1.52, "spread": "0.20 eV (13%)"}, "reaction_energy_with_the_by_product_in_the_gas_eV": {"r²SCAN+rVV10": 2.16, "rev-vdW-DF2": 1.95, "optB88-vdW": 2.21, "HSE06-D3(BJ)": 2.31, "ωB97M-V": 2.17, "spread": "0.36 eV (17%)"}, "vibrations": "calculated and estimated", "log10_rate_per_molecule_per_second": {"r²SCAN+rVV10": [-1.4, 2.0, 4.1], "rev-vdW-DF2": [-0.4, 2.7, 4.7], "optB88-vdW": [-1.5, 2.2, 4.3], "HSE06-D3(BJ)": [-2.5, 1.3, 3.5], "ωB97M-V": [-1.7, 1.8, 3.9], "spread": [2.1, 1.4, 1.2]}, "notes_on_the_results": {"doubts": ["Its top has no imaginary vibration among the atoms that were moved, so it's very flat, or needs more of the face to move.", "A path with a saddle 0.28 eV lower was passed over, for its poorer product or its other stages.", "The step C₃H₉OSi* + H* → C₃H₁₀OSi uses up a cell's 2 remaining acidic H, so by itself it can take at most 2 of its 4 molecules, and only thins the layer.", "The layer is crowded, in that its weakest molecule gains 0.4 eV less than a lone one in r²SCAN+rVV10. Any one molecule's loss can relieve that, so a fast loss may only thin the layer."]}}, "loss_by_H₂": {"equation": "C₃H₉Si* + H₂ → C₃H₁₀Si + H*", "doubts": ["Some of these results are doubtful; see the notes after them."], "top_eV": {"r²SCAN+rVV10": 2.46, "rev-vdW-DF2": 2.38, "optB88-vdW": 2.44, "HSE06-D3(BJ)": 2.45, "ωB97M-V": 2.59, "spread": "0.21 eV (9%)"}, "reaction_energy_with_the_by_product_in_the_gas_eV": {"rev-vdW-DF2": 1.13, "optB88-vdW": 1.4, "HSE06-D3(BJ)": 1.21, "ωB97M-V": 1.29}, "vibrations": "calculated", "log10_rate_per_molecule_per_second": {"rev-vdW-DF2": [-19.4, -14.2, -10.9], "optB88-vdW": [-20.0, -14.7, -11.3], "HSE06-D3(BJ)": [-14.7, -11.3], "ωB97M-V": [-21.4, -15.8, -12.2]}, "notes_on_the_results": {"doubts": ["The layer is crowded, in that its weakest molecule gains 0.4 eV less than a lone one in r²SCAN+rVV10. Any one molecule's loss can relieve that, so a fast loss may only thin the layer."]}}}}, "precursor_on_a_full_layer": {"Rh(111)": {"note": "These take the layer as given, though r²SCAN+rVV10 doesn't show it to stay at 250 or 400 or 550 °C.", "cell": "0.99 nm², with 106 atoms in the slab and its layer, 2×2 k-points and a cutoff of 510 eV", "doubts": ["Some of these results are doubtful; see the notes after them."], "not_searched": ["No further reaction was searched, since in the learned potential the precursor reacts freely with the face itself."], "whole_molecule": {"held_by": "bonding of its Mo to the face's Rh and bonding of its Cl to the face's Rh", "shortest_distances_Å": {"its Cl to the face's Rh": 2.34, "its Mo to the face's Rh": 2.48}, "height_of_its_Mo_above_the_undisturbed_layer's_highest_heavy_atom_Å": -2.7, "bader_charge_of_the_bound_molecule_e": -1.04, "binding_energy_eV": {"r²SCAN+rVV10": -4.02, "rev-vdW-DF2": -3.49, "optB88-vdW": -3.46, "spread": "0.56 eV (14%)"}, "vibrations": "estimated", "desorption": {"log10_prefactor_per_second_at_400_C": 18.4, "log10_rate_constant_per_second": {"r²SCAN+rVV10": [-19.5, -11.0, -5.7], "rev-vdW-DF2": [-14.4, -7.1, -2.5], "optB88-vdW": [-14.1, -6.9, -2.3], "spread": [5.4, 4.1, 3.4]}}}, "fastest_reaction_by_r²SCAN+rVV10_at_400_C": {"equation": "MoCl₅ → MoCl₄* + Cl*", "doubts": ["Some of these results are doubtful; see the notes after them."], "sort": "scission of its Mo–Cl bond", "lengths_at_its_top_Å": {"Mo–Cl, parting": 3.09}, "barrier_eV": {"r²SCAN+rVV10": 0.29, "rev-vdW-DF2": 0.33, "optB88-vdW": 0.38, "spread": "0.09 eV (31%)"}, "top_eV": {"r²SCAN+rVV10": -3.72, "rev-vdW-DF2": -3.15, "optB88-vdW": -3.07, "spread": "0.65 eV (17%)"}, "reaction_energy_eV": {"r²SCAN+rVV10": -3.72, "rev-vdW-DF2": -3.11, "optB88-vdW": -3.05, "spread": "0.67 eV (18%)"}, "vibrations": "from the clean face and estimated", "log10_prefactor_per_second_at_400_C": 13.2, "notes_on_the_results": {"doubts": ["By r²SCAN+rVV10 at 400 °C its product mostly falls back, so its rate rests on the assumed further step, and would be higher if that is quicker.", "Its saddle wasn't followed down to the reactants and the products.", "The search moved inhibitors by up to 2.0 Å across the face, and the energies include that. No barrier to those moves was calculated, so the layer may block more than this shows."]}}, "log10_rate_of_the_fastest_reaction_per_site_per_second": {"r²SCAN+rVV10": [-2.9, -2.2, -1.7], "rev-vdW-DF2": [-3.6, -2.7, -2.1], "optB88-vdW": [-3.9, -2.9, -2.3], "spread": [1.0, 0.7, 0.6]}, "notes_on_the_results": {"doubts": ["The search moved inhibitors by up to 1.8 Å across the face, and the energies include that. No barrier to those moves was calculated, so the layer may block more than this shows."]}}, "SiO₂": {"note": "These take the layer as given, though r²SCAN+rVV10 doesn't show it to stay at 400 or 550 °C.", "cell": "1.45 nm², with 149 atoms in the slab and its layer, 1×1 k-points and a cutoff of 540 eV", "not_searched": ["The clean face's reaction MoCl₅ → MoCl₄* + Cl* wasn't searched here."], "whole_molecule": {"held_by": "no bond or hydrogen bond, going by distances", "shortest_distances_Å": {"its Cl to an inhibitor's H": 2.87}, "height_of_its_Mo_above_the_undisturbed_layer's_highest_heavy_atom_Å": 1.3, "bader_charge_of_the_bound_molecule_e": -0.01, "binding_energy_eV": {"r²SCAN+rVV10": -0.56, "rev-vdW-DF2": -0.51, "optB88-vdW": -0.76, "HSE06-D3(BJ)": -0.73, "spread": "0.25 eV (45%)"}, "vibrations": "estimated", "desorption": {"log10_rate_constant_per_second": {"r²SCAN+rVV10": [12.5, "at once", "at once"], "rev-vdW-DF2": [13.0, "at once", "at once"], "optB88-vdW": [10.6, 12.0, 12.8], "HSE06-D3(BJ)": [10.9, 12.2, 12.9], "spread": [2.4, null, null]}}}, "fastest_reaction_by_r²SCAN+rVV10_at_400_C": {"equation": "O–[C₃H₉Si]* + MoCl₅ → O–MoCl₄* + [C₃H₉Si]Cl, where the inhibitor's group is in square brackets", "sort": "an attack across the Si–O bond that anchors the inhibitor", "lengths_at_its_top_Å": {"Si–O, parting": 2.84, "Si–Cl, forming": 3.61, "Mo–O, forming": 1.97}, "barrier_eV": {"r²SCAN+rVV10": 1.67, "rev-vdW-DF2": 1.73, "optB88-vdW": 1.61, "HSE06-D3(BJ)": 1.74, "spread": "0.13 eV (8%)"}, "top_eV": {"r²SCAN+rVV10": 1.11, "rev-vdW-DF2": 1.22, "optB88-vdW": 0.86, "HSE06-D3(BJ)": 1.01, "spread": "0.36 eV (32%)"}, "reaction_energy_with_the_by_product_in_the_gas_eV": {"r²SCAN+rVV10": 0.11, "rev-vdW-DF2": 0.23, "optB88-vdW": 0.24, "HSE06-D3(BJ)": 0.0, "spread": "0.24 eV (218%)"}, "desorption_barrier_of_the_by_product_eV": {"r²SCAN+rVV10": 0.28, "rev-vdW-DF2": 0.19, "optB88-vdW": 0.57, "HSE06-D3(BJ)": 0.31, "spread": "0.38 eV (136%)"}, "vibrations": "estimated", "log10_prefactor_per_second_at_400_C": 12.2}, "log10_rate_of_the_fastest_reaction_per_site_per_second": {"r²SCAN+rVV10": [-12.0, -9.5, -7.8], "rev-vdW-DF2": [-13.1, -10.3, -8.5], "optB88-vdW": [-9.6, -7.6, -6.3], "HSE06-D3(BJ)": [-11.1, -8.7, -7.2], "spread": [3.5, 2.7, 2.2]}, "other_reactions": [{"equation": "O–H* + MoCl₅ → O–MoCl₄* + HCl", "doubts": ["Some of these results are doubtful; see the notes after them."], "r²SCAN+rVV10": {"top_eV": 1.68, "reaction_energy_with_the_by_product_in_the_gas_eV": 0.57}, "notes_on_the_results": {"doubts": ["Its saddle wasn't followed down to the reactants and the products."]}}]}}, "precursor_on_a_layer_with_one_molecule_missing": {"Rh(111)": {"note": "These take the layer as given, though r²SCAN+rVV10 doesn't show it to stay at 250 or 400 or 550 °C.", "cell": "0.99 nm², with 85 atoms in the slab and its layer, 2×2 k-points and a cutoff of 510 eV", "not_searched": ["No further reaction was searched, since in the learned potential the precursor reacts freely with the face itself."], "whole_molecule": {"held_by": "bonding of its Mo to the face's Rh and bonding of its Cl to the face's Rh", "shortest_distances_Å": {"its Cl to the face's Rh": 2.35, "its Mo to the face's Rh": 2.43}, "height_of_its_Mo_above_the_undisturbed_layer's_highest_heavy_atom_Å": -2.7, "bader_charge_of_the_bound_molecule_e": -0.95, "binding_energy_eV": {"r²SCAN+rVV10": -4.48, "rev-vdW-DF2": -3.83, "optB88-vdW": -3.78, "spread": "0.70 eV (16%)"}, "vibrations": "estimated", "desorption": {"log10_prefactor_per_second_at_400_C": 18.4, "log10_rate_constant_per_second": {"r²SCAN+rVV10": [-24.0, -14.5, -8.5], "rev-vdW-DF2": [-17.7, -9.6, -4.5], "optB88-vdW": [-17.3, -9.3, -4.3], "spread": [6.7, 5.2, 4.2]}}}, "fastest_reaction_by_r²SCAN+rVV10_at_400_C": {"equation": "MoCl₅ → MoCl₄* + Cl*", "sort": "scission of its Mo–Cl bond", "lengths_at_its_top_Å": {"Mo–Cl, parting": 2.96}, "barrier_eV": {"r²SCAN+rVV10": 0.02, "rev-vdW-DF2": 0.02, "optB88-vdW": 0.02, "spread": "0.00 eV"}, "top_eV": {"r²SCAN+rVV10": -4.46, "rev-vdW-DF2": -3.81, "optB88-vdW": -3.76, "spread": "0.70 eV (16%)"}, "reaction_energy_eV": {"r²SCAN+rVV10": -5.26, "rev-vdW-DF2": -4.75, "optB88-vdW": -4.69, "spread": "0.57 eV (11%)"}, "vibrations": "from the clean face and estimated", "log10_prefactor_per_second_at_400_C": 13.2}, "log10_rate_of_the_fastest_reaction_per_site_per_second": {"r²SCAN+rVV10": [4.1, 4.1, 4.0], "rev-vdW-DF2": [4.1, 4.1, 4.0], "optB88-vdW": [4.1, 4.1, 4.0], "spread": [0.0, 0.0, 0.0]}}, "SiO₂": {"note": "These take the layer as given, though r²SCAN+rVV10 doesn't show it to stay at 400 or 550 °C.", "cell": "1.45 nm², with 137 atoms in the slab and its layer, 1×1 k-points and a cutoff of 540 eV", "not_searched": ["The clean face's reaction MoCl₅ → MoCl₄* + Cl* wasn't searched here."], "whole_molecule": {"held_by": "no bond or hydrogen bond, going by distances", "shortest_distances_Å": {"its Cl to the face's Si": 3.53}, "height_of_its_Mo_above_the_undisturbed_layer's_highest_heavy_atom_Å": 0.4, "bader_charge_of_the_bound_molecule_e": 0.0, "binding_energy_eV": {"r²SCAN+rVV10": -0.66, "rev-vdW-DF2": -0.58, "optB88-vdW": -0.86, "HSE06-D3(BJ)": -0.81, "spread": "0.28 eV (42%)"}, "vibrations": "estimated", "desorption": {"log10_prefactor_per_second_at_400_C": 16.5, "log10_rate_constant_per_second": {"r²SCAN+rVV10": [11.6, 12.7, "at once"], "rev-vdW-DF2": [12.4, "at once", "at once"], "optB88-vdW": [9.6, 11.2, 12.2], "HSE06-D3(BJ)": [10.1, 11.6, 12.5], "spread": [2.8, null, null]}}}, "fastest_reaction_by_r²SCAN+rVV10_at_400_C": {"equation": "O–H* + MoCl₅ → O–MoCl₄* + HCl", "sort": "exchange of its Cl with the face's O–H", "lengths_at_its_top_Å": {"O–H, parting": 1.31, "H–Cl, forming": 1.47, "Mo–O, forming": 1.99}, "barrier_eV": {"r²SCAN+rVV10": 0.84, "rev-vdW-DF2": 0.98, "optB88-vdW": 0.98, "HSE06-D3(BJ)": 1.0, "spread": "0.16 eV (19%)"}, "top_eV": {"r²SCAN+rVV10": 0.18, "rev-vdW-DF2": 0.41, "optB88-vdW": 0.12, "HSE06-D3(BJ)": 0.19, "spread": "0.29 eV (161%)"}, "reaction_energy_with_the_by_product_in_the_gas_eV": {"r²SCAN+rVV10": 0.12, "rev-vdW-DF2": 0.32, "optB88-vdW": 0.11, "HSE06-D3(BJ)": 0.03, "spread": "0.29 eV (242%)"}, "vibrations": "calculated and from the clean face and estimated", "log10_prefactor_per_second_at_400_C": 12.1, "notes_on_the_results": {"doubts": ["In DFT its products didn't keep the equation's bonds while they lay together on the surface, so only their energy apart is given."]}}, "log10_rate_of_the_fastest_reaction_per_site_per_second": {"r²SCAN+rVV10": [-2.1, -1.8, -1.5], "rev-vdW-DF2": [-4.3, -3.5, -3.0], "optB88-vdW": [-1.5, -1.3, -1.2], "HSE06-D3(BJ)": [-2.2, -1.9, -1.6], "spread": [2.8, 2.2, 1.8]}, "other_reactions": [{"equation": "O–[C₃H₉Si]* + MoCl₅ → O–MoCl₄* + [C₃H₉Si]Cl, where the inhibitor's group is in square brackets", "doubts": ["Some of these results are doubtful; see the notes after them."], "r²SCAN+rVV10": {"top_eV": 1.19, "reaction_energy_with_the_by_product_in_the_gas_eV": -0.05}, "notes_on_the_results": {"doubts": ["Its saddle wasn't followed down to the reactants and the products."]}}]}}, "comparison": {"about": "These are calculated steps on ideal slabs, and no forecast of whether or where a film grows, even where the methods agree. A rule that we built on such steps called 22 of 50 published cases of selective deposition rightly (44%), where always saying “no selectivity” gets 25. What follows comes from the same states as the rates above. The precursor's uptake is how often an empty site gains it for at least a second. Where the bound molecule stays that long, every collision is assumed to count, less any that a calculated saddle before that state turns back. Otherwise it's the collisions times the chance of its likeliest reaction that leaves its central atom there. It has a range where a product can fall back or carry that atom off, or where the whole molecule, if it ignored its neighbours, would fill most sites but leaves within a second, as the further step that uses that state up takes a second or no time. Where r²SCAN+rVV10 has a by-product leave within that second, its calculated exit is the further step, and gives no range. By our own criterion the inhibitor stays where a lone molecule takes the layer's form within 100 s at 100 Pa, and then can't return to the gas within a second. A form that loses an H to a metal, or an acidic one to a bare metallic nitride's N or a metal's adsorbed O (whose hop to the metal is assumed), stays instead unless it's over 0.2 eV uphill in free energy, with that H adsorbed or gone as H₂ at 0.1 Pa, and always where we lack the H's energy. The layer is then taken to be complete, unless heat removes one of its molecules, or takes one over the top of a scission on a metal (other than a β hydrogen's), within a second, which may only thin it, and the precursor then has no rate. Nor has it where a form that wouldn't last crosses such a top, or loses one of two fragments other than H, sooner than it returns to the gas. Otherwise, where no form stays the surface is taken to be clean, though a few molecules may still break there, and where only another form does, whose layer wasn't calculated, the precursor has no rate. A layer is full by our own cut-off on what a further molecule gains, and a missing molecule's site is as it was before the inhibitor came. Further bonds, cross-links and reactions of a molecule's leftover ligands are left out, and only a few sorts of loss were searched. A form that has given off a by-product is assumed not to return, though on a hydroxylated oxide it might, by taking a neighbouring OH's proton.", "the_inhibitor's_fate": {"Rh(111)": {"note": "These leave out a possible way of decomposing, which wasn't searched.", "r²SCAN+rVV10": ["thins or decomposes", "thins or decomposes", "thins or decomposes"], "rev-vdW-DF2": ["thins or decomposes", "thins or decomposes", "thins or decomposes"], "optB88-vdW": ["thins or decomposes", "thins or decomposes", "thins or decomposes"]}, "SiO₂": {"r²SCAN+rVV10": ["stays", "is thinned by heat", "is thinned by heat"], "rev-vdW-DF2": ["stays", "is thinned by heat", "is thinned by heat"], "optB88-vdW": ["stays", "is thinned by heat", "is thinned by heat"], "HSE06-D3(BJ)": ["stays", "is thinned by heat", "is thinned by heat"], "ωB97M-V": ["stays", "is thinned by heat", "is thinned by heat"]}}, "log10_of_the_precursor's_uptake_on_Rh(111)_over_that_on_SiO₂": {"without the inhibitor": {"r²SCAN+rVV10": [1.0, 1.8, 2.2], "rev-vdW-DF2": [2.0, 2.5, 2.8], "optB88-vdW": [0.0, 0.4, 1.0], "spread": [2.0, 2.1, 1.8]}}, "at_400_C": {"the inhibitor": "By r²SCAN+rVV10, on Rh(111) the inhibitor thins or decomposes, and on SiO₂ it is thinned by heat. On Rh(111) the layer's form lasts only if the H that it loses is carried off. On Rh(111) heat breaks up a better-held molecule of the layer in very roughly 10^-11 s (C₅H₁₄NSi* → CH₂* + C₄H₁₂NSi*, -0.4 eV), though its fragments may rejoin. What that leaves can differ from the calculated gap. On SiO₂ the inhibitor's own barrier is rough, as its top is no saddle. On SiO₂ heat removes a better-held molecule of the layer in very roughly 10^-2 s (C₃H₉OSi* + H* → C₃H₁₀OSi, +2.2 eV), but that uses up the acidic H, and so only thins it. What that leaves can differ from the calculated gap.", "without the inhibitor": "By r²SCAN+rVV10, on Rh(111) the precursor binds by 5.1 eV and stays, and is assumed to be taken up at every collision, which is an upper limit, as any barrier on its way in is left out. On SiO₂ the precursor is taken up by reacting (O–H* + MoCl₅ → O–MoCl₄* + HCl), at about 10^2 s⁻¹. On SiO₂ that reaction may have an easier way than the one that is given, so the rate may be too low. Its calculated uptake is at least tenfold faster on Rh(111) by r²SCAN+rVV10 and rev-vdW-DF2, but within tenfold on the two by optB88-vdW. It's over 1 s⁻¹ on both by all 3 methods."}}}